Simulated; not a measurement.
{"formula": "Ti2VO4", "space_group": "Fdd2", "property": "magnetocrystalline anisotropy and orbital moments", "method": {"name": "r²SCAN with spin–orbit coupling, by second variation with a local stand-in for r²SCAN's exchange–correlation kernel in the spins' response", "program": "dft", "known_error": "On insulators with first-row d³ or high-spin d⁵ ions in our tests, it missed the measured anisotropy by up to 0.35 meV per magnetic atom."}, "notes": ["The finest k-mesh has 2,048 points, with 90 empty bands and a smearing of 0.1 eV.", "An element's sites are numbered as they come in the structure.", "The remaining notes are on the crystal's structure and ground state.", "In our tests on oxides, the gap in r²SCAN with a U missed measured ones by 0.5 eV on average, and was about as often too wide as too narrow.", "r²SCAN+U can choose the wrong magnetic order, or give one to a crystal that really has none."], "caution": "Some of these results are doubtful; see the notes after them.", "structure": {"cell": {"a": 9.823, "b": 9.999, "c": 6.056}, "sites": [["Ti", "16b", 0.027, 0.2547, 0], ["V", "8a", 0, 0, 0.2346], ["O", "16b", 0.1025, 0.3315, 0.2665], ["O", "16b", 0.1226, 0.3312, 0.7272]], "relaxed_in": "r²SCAN+U (U = 1.4 eV on Ti and 1 eV on V)", "starting_structure": "a calculated one from the Alexandria database"}, "values": {"anisotropy_constant_MJ_per_m3": null}, "ground_state": {"method": "r²SCAN+U", "program": "dft", "energy_above_hull_meV_per_atom": 49, "magnetic_order": "ferrimagnetic"}, "notes_on_the_results": {"notes": ["None of the figures below is given as a value, since r²SCAN loses the gap that the crystal has in its ground state.", "Spin–orbit coupling is added to the collinear state by second variation. In r²SCAN the spin moments within atomic spheres are Ti −0.50, V 1.84, O1 0.03 μB. This calculation leaves out the U, so its moments and gap differ from the ground state's. The net spin moment gives μ₀M = 0.16 T. The magnetic atoms are taken to be those of Ti and V.", "The easiest direction comes out as b. Spins along a cost 0.0057 meV per magnetic atom more, and along c, the hardest, 0.0070. The barrier between the first two is K = 0.0367 MJ/m³, to within about 0.0052 from the k-points and their smearing.", "Orbital moments within atomic spheres, in second variation, with the spins along b and then along a, and positive where parallel to the atom's spin: Ti −0.009 and −0.011; V −0.021 and −0.023 μB.", "In the calculated order, spins are opposed in all of the Ti–V pairs at 2.72 Å and in all at 2.93 Å. The real crystal's pattern can be another.", "The remaining notes are on the crystal's structure and ground state.", "The lowest calculated mixture of competing phases rests on the fitted energy of V, with which that metal's compounds are usually off by 0.1 eV for each of its atoms, and seldom by over 0.3. Alloys and other metal-rich compounds of V are left out in r²SCAN+U, and one of them might lower the mixture."]}, "run_times": {"this_property": ["r²SCAN single point with force-theorem magnetic anisotropy (14 atoms, 5×5×5 k-mesh, spin-polarised): 85 s on 4 vCPUs (AMD EPYC).", "r²SCAN single point with force-theorem magnetic anisotropy, 2 runs (14 atoms, 256 k-points, spin-polarised): 46 s and 2.7 min (2,048-point k-mesh for the non-self-consistent bands) on 16 vCPUs (AMD EPYC).", "pymatgen, Ewald sums of magnetic dipoles: 1 s on 4 vCPUs (AMD EPYC).", "Together these used 61 vCPU-minutes."]}}